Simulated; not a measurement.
{"formula": "Sc6TaO12", "space_group": "R-3", "property": "magnetic ground state among collinear orders", "method": {"name": "r²SCAN", "program": "dft", "known_error": "On oxides and halides that come out as metals without a U in our tests, it told rightly whether a magnet has a net moment or is an antiferromagnet in 25 of 44, and gave moments to 32 of 38 that have no magnetic order. Its competing phases and elements may have used one too. Put on one zero, their energies agreed within 0.13 meV per atom in nine of ten, but about one magnetic run in fifty ended in another state."}, "notes": ["The moments are spins alone, and a site's is that within a sphere whose radius is about 0.4 of its atom's shortest bond.", "A label such as O1 counts that element's sites, in the structure's order.", "The values with spin–orbit coupling rest on a further run, with no atom moved and the spins started along c. All the others leave it out.", "No start had opposed spins.", "Without a U, r²SCAN can turn an insulating oxide or halide with moments into a metal.", "r²SCAN can give a metal moments that are too large, or that the real one lacks, and can choose the wrong order."], "caution": "Some of these results are doubtful; see the notes after them.", "values": {"magnetic_order": "ferromagnetic", "kind_of_order_is_decided_in_this_method": false, "net_moment_μB_per_formula_unit": 0.99, "magnetisation_T": 0.053, "site_moments_μB": {"O1": 0.08, "O2": 0.09}, "spin_polarisation_at_fermi_level_percent": -90, "with_spin_orbit": {"net_spin_moment_μB_per_formula_unit": 0.99}, "without_it_on_the_same_k_points": {"net_spin_moment_μB_per_formula_unit": 0.99}, "list_of_orders": [{"order": "parallel spins", "energy_meV_per_magnetic_atom": 0}, {"order": "no moments", "energy_meV_per_magnetic_atom": 2.0}]}, "structure": {"cell": {"a": 9.285, "c": 8.728}, "sites": [["Sc", "18f", 0.035, 0.2513, 0.642], ["Ta", "3a", 0, 0, 0], ["O", "18f", 0.0257, 0.1928, 0.8801], ["O", "18f", 0.0258, 0.2146, 0.394]], "relaxed_in": "r²SCAN", "starting_structure": "a calculated one from the Alexandria database"}, "ground_state": {"method": "r²SCAN", "program": "dft", "energy_above_hull_meV_per_atom": 67}, "notes_on_the_results": {"notes": ["By their coarse meshes of k-points, the list's energies can be several meV off.", "The polarisation is averaged over about 0.1 eV, and is negative since it favours the minority spin.", "The magnetic order is undecided, since the lowest states are too close to rank with confidence. One of them has no moments, and the values are for another.", "This is the lowest state found from two collinear starts. The list's distances and energies, per O, are from rougher runs with fewer k-points, on the structure relaxed from parallel spins. With the full k-points, and relaxed only where that promised a gain, the best other state lies 2.0 meV per O higher.", "The ground state's Fermi level lies about 0.2 eV below a gap of about 4.5 eV, with 1 hole between them for every 19 atoms. The majority spin has a gap of 4.79 eV, with the Fermi level within 0.05 eV of its lower edge."]}}